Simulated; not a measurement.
{"formula": "Y2RuIr3Ga4", "space_group": "P-4m2", "property": "optical response and colour of a metal", "method": {"name": "r²SCAN", "program": "dft", "known_error": "In our tests on 21 metals, its reflectance near 633 nm missed the measured one by 4 percentage points in the median, but by 19 to 28 in copper, TiN and AuAl₂, and in an earlier test by 38 in VN."}, "notes": ["The spectrum is that of independent particles, without local fields or spin–orbit coupling. The free electrons' damping isn't calculated, but taken as 0.1 eV. The transitions between bands are smeared by 0.1 eV, and their lifetimes, which would smooth peaks and dips, are left out.", "A reflectance is a flat surface's at normal incidence, and the colour is that of its mirror reflection in daylight. They and ε are means over polarisations. The film is free-standing and has that mean ε, and the sunlight is AM1.5G. The sphere is far smaller than the wavelength, and a value for a range is a mean over photon energy.", "The lowest plasmon is taken as the first energy at which ε₁ rises through zero with an ε₂ under 2, or under 5 if that zero is sharp. The strongest peak of energy loss can lie far higher. Over 8 eV ε₁ often grazes zero, so the plasmon can be many eV wide, and another zero could have counted. Its energy hasn't been tested against measurement."], "structure": {"cell": {"a": 4.298, "c": 9.763}, "sites": [["Y", "2g", 0, 0.5, 0.2272], ["Ru", "1a", 0, 0, 0], ["Ir", "1b", 0.5, 0.5, 0], ["Ir", "2g", 0, 0.5, 0.628], ["Ga", "1c", 0.5, 0.5, 0.5], ["Ga", "1d", 0, 0, 0.5], ["Ga", "2g", 0, 0.5, 0.8766]], "relaxed_in": "r²SCAN", "starting_structure": "a calculated one from the Alexandria database"}, "values": {"unscreened_plasma_energy_of_free_electrons_eV": 3.64, "least_unscreened_plasma_energy_over_polarisations_eV": 2.86, "polarisation_of_plasmon_and_onset": "across c", "lowest_plasmon_eV": 14.43, "interband_onset_eV": null, "reflectance_percent": {"450 nm": 57, "550 nm": 56, "633 nm": 58, "650 nm": 58}, "permittivity_at_633_nm": {"ε1": -2.1, "ε2": 23}, "interband_ε2": {"0.5 eV": 55, "0.75 eV": 43, "1 eV": 34, "1.25 eV": 32, "1.5 eV": 31, "2 eV": 22, "3 eV": 12, "5 eV": 7.5}, "plasmonic_quality_−ε1/ε2_at_633_nm": 0.09, "colour_CIELAB": {"L*": 80, "a*": 1, "b*": 0, "C*": 1}, "sunlight_absorbed_by_an_opaque_piece_percent": 41, "daylight_through_a_10_nm_film_percent": 21, "width_of_hyperbolic_range_eV": 0.0, "absorption_of_a_small_sphere_in_water_um2_per_um3": {"400 to 700 nm": 16, "700 to 1350 nm": 4.7}, "mean_interband_ε2_from_800_to_2500_nm": 38}, "ground_state": {"method": "r²SCAN", "program": "dft", "energy_above_hull_meV_per_atom": 44, "magnetic_order": "none"}, "notes_on_the_results": {"notes": ["The free electrons' plasma energy is 3.64 eV (4.0 across c and 2.9 along c). The plasmon is given for light polarised across c, where the crystal conducts best. That polarisation's ε₁ first rises through zero at 1.04 eV, but with an ε₂ of 28 that is too damped to count as a plasmon. The lowest zero that is sharp, or has little loss, is the plasmon at 14.43 eV.", "For light polarised across c, the ε₂ of the transitions between bands is already over 1 at 0.3 eV, the lowest energy that is looked at, so no onset is given. A clear window, in which it stays under 1 just above the plasmon, is looked for only where the plasmon lies under 5 eV.", "At 633 nm, depending on the polarisation, it reflects 57% across c and 59% along c, a contrast of 2 points.", "The absorption of a small sphere of it in water has no strong, clear peak between 0.5 and 5 eV, but rises to 56 μm² per μm³ by 5 eV. The sphere's plasmon needs ε₁ near −3.5 and a small ε₂.", "From 5.71 eV to 7.66 eV, ε₁ is negative for one polarisation and positive for another, and that is the widest of several such stretches. But to count as hyperbolic it has to be larger in size than ε₂ in both, and no such range is 0.05 eV wide. Within that stretch it comes nearest at 6.92 eV, where ε is 1.3 + 6.1i across c and −1.0 + 4.8i along c."]}, "run_times": {"this_property": ["r²SCAN single point with independent-particle optics (10 atoms, 300 k-points, 75-point k-mesh for the optics, 159 bands, k·p interpolation between the k-points): 90 s on 4 vCPUs (AMD EPYC)."]}}